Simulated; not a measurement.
{"formula": "YCu3Se3", "space_group": "R-3", "property": "band gap under pressure", "method": {"name": "r²SCAN, from cells of slightly less and more volume with the shape and atoms relaxed, at 0 K", "program": "dft", "known_error": "In our tests of r²SCAN on nine mostly stiff crystals without moments, the gap's dE/d ln V was on average 1.0 eV from the measured one and its dE/dP 7 meV per GPa, though a soft crystal's error per GPa can be many times that."}, "notes": ["The remaining notes are on the crystal's structure and ground state.", "r²SCAN puts Cu's and Ag's filled d levels too high, so such a compound's gap is typically 0.6 to 1.1 eV too narrow, and can close."], "caution": "Some of these results are doubtful; see the notes after them.", "values": {"gap_slope_with_pressure_meV_per_GPa": null, "gap_slope_with_log_volume_eV": null, "least_direct_gap_slope_with_log_volume_eV": -2.7, "hydrostatic_bulk_modulus_GPa": 67.2}, "structure": {"cell": {"a": 6.95, "c": 19.821}, "sites": [["Y", "6c", 0, 0, 0.1663], ["Cu", "18f", 0.004, 0.3537, 0.6257], ["Se", "18f", 0.0018, 0.3246, 0.4175]], "relaxed_in": "r²SCAN", "starting_structure": "a calculated one from the Materials Project"}, "ground_state": {"method": "r²SCAN", "program": "dft", "energy_above_hull_meV_per_atom": 17, "band_gap_eV": 1.37, "magnetic_order": "none"}, "notes_on_the_results": {"notes": ["With 2% less and more volume (steps of 0.02 in ln V), and the shape and atoms relaxed, the pressure changes by +1.40 and −1.29 GPa, which is a bulk modulus of 67.2 GPa. Each 1% of volume changes a by 0.34% and c by 0.33%.", "The r²SCAN gap changes by −19 meV when squeezed and by −31 meV when stretched. Those make no single slope, as the bottom of the conduction bands moves to another k-point when stretched. The squeezed side alone gives a dE/d ln V of 0.93 eV and the stretched side −1.56, and neither counts as a result.", "The least direct gap changes by +54 meV when squeezed and by −55 meV when stretched, so its dE/d ln V is −2.70 eV and its dE/dP is 40.2 meV per GPa."]}, "run_times": {"this_property": ["r²SCAN relaxation in a fixed cell, 5 runs (14 atoms, 162 k-points): from 7 s to 24 s (both of those: 4 steps) on 16 vCPUs (AMD EPYC), summing to 79 s.", "r²SCAN single point with band energies, 3 runs (14 atoms, 50 k-points): from 20 s (bands at 36 k-points) to 22 s (bands at 35 k-points) on 4 vCPUs (AMD EPYC), summing to 64 s.", "Together these used 25 vCPU-minutes."]}}